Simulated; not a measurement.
{"material": "amorphous In₃₈Al₂₃Si₂₀Sn₁₉ oxide", "nominal_atomic_percent": {"Al": 8.53, "In": 14.1, "O": 62.89, "Si": 7.42, "Sn": 7.05}, "how_its_cells_were_made": "The learned potential PET-MAD-S 1.6 cooled 6 melts of about 99 atoms (starting temperature 3000 to 4000 K) at 65 to 87 K/ps, with its pressure corrected to DFT's, to 45% of their starting temperature, and then to 300 K in a few ps. VASP, in r²SCAN+rVV10 without spin, then relaxed each glass's atoms and volume at 0 K. Springs kept the hot anions from pairing. So fast a quench leaves more disorder than a real glass has, and the composition may really crystallise or unmix.", "cell": "Number 1 of 6. One cell's values scatter about the glass's.", "atoms_in_the_cell": {"Al": 8, "In": 14, "O": 61, "Si": 7, "Sn": 7}, "structure": {"method": "A learned potential's quench, last relaxed in r²SCAN+rVV10 by our DFT code.", "cubic_cell_side_angstrom": 10.573, "positions_angstrom": {"Al": [[4.91, 4.62, 1.25], [3.08, 3.75, 8.26], [7.37, 10.04, 2.9], [0.07, 3.0, 1.05], [4.79, 7.08, 2.98], [7.91, 7.27, 1.28], [3.07, 1.72, 5.65], [8.66, 1.91, 2.65]], "In": [[5.39, 2.03, 9.35], [3.69, 6.65, 6.55], [0.59, 1.99, 7.9], [2.76, 2.03, 0.87], [7.4, 10.19, 8.36], [7.82, 4.09, 0.36], [5.74, 2.21, 3.36], [1.38, 9.28, 6.23], [0.02, 6.15, 1.78], [10.42, 4.95, 8.97], [2.54, 4.2, 3.46], [9.84, 0.29, 0.37], [2.7, 9.88, 9.15], [2.46, 9.19, 1.52]], "O": [[3.57, 2.79, 9.71], [1.93, 0.53, 2.37], [0.59, 7.83, 7.73], [2.13, 7.5, 5.26], [1.23, 7.99, 2.69], [7.9, 8.14, 7.33], [5.88, 3.52, 0.31], [10.45, 2.16, 2.82], [9.15, 6.58, 8.75], [1.01, 9.48, 10.56], [5.72, 6.69, 7.18], [9.9, 4.59, 0.52], [1.61, 3.69, 1.63], [4.67, 2.34, 5.2], [0.89, 5.65, 3.66], [7.41, 3.32, 2.65], [5.03, 7.5, 4.67], [3.08, 5.73, 8.42], [3.43, 8.67, 7.28], [9.56, 7.67, 0.77], [6.24, 8.52, 9.5], [2.12, 2.25, 4.26], [3.21, 6.31, 3.13], [3.51, 4.77, 5.41], [9.08, 9.63, 9.51], [10.27, 5.22, 6.61], [9.36, 3.02, 8.68], [8.52, 6.16, 2.49], [1.18, 6.42, 10.24], [0.44, 0.23, 4.63], [10.09, 8.63, 5.43], [5.88, 9.72, 6.53], [6.51, 0.45, 10.17], [8.9, 0.37, 7.08], [3.69, 0.04, 0.35], [8.92, 2.29, 0.87], [10.57, 2.62, 5.99], [8.16, 3.65, 6.41], [1.24, 0.02, 7.85], [3.33, 10.56, 5.65], [5.78, 5.7, 2.46], [5.9, 0.36, 2.42], [7.97, 6.49, 5.29], [9.32, 4.21, 4.24], [1.38, 3.75, 8.81], [4.18, 3.3, 2.33], [8.88, 0.08, 2.19], [3.73, 5.58, 0.4], [6.96, 1.96, 8.06], [4.31, 0.36, 8.17], [2.58, 2.47, 7.09], [0.77, 1.71, 10.57], [3.22, 8.01, 10.03], [4.79, 3.84, 7.46], [7.9, 1.19, 4.13], [7.12, 6.19, 0.14], [6.07, 4.33, 4.91], [7.36, 4.57, 8.75], [7.61, 9.21, 4.45], [7.01, 8.66, 1.79], [4.39, 8.47, 1.94]], "Si": [[1.04, 1.26, 3.53], [2.85, 6.43, 9.92], [1.86, 6.96, 3.77], [9.65, 3.9, 5.77], [7.92, 3.25, 7.94], [4.33, 9.99, 6.86], [4.85, 3.89, 5.85]], "Sn": [[7.56, 5.06, 3.83], [6.96, 6.72, 8.78], [6.62, 7.95, 5.74], [5.55, 9.59, 0.62], [9.05, 10.46, 5.24], [10.41, 8.11, 9.59], [9.54, 7.1, 6.6]]}}, "density": {"method": "The volume that VASP's r²SCAN+rVV10 gave after the learned potential's quench.", "known_error": "It was 4% from the measured density (root mean square) in 45 oxide glasses and dense films.", "g_per_cm3": 5.38}, "thermal_conductivity": {"method": "Calculated by the harmonic theory of Allen and Feldman, in r²SCAN+rVV10 without spin, by our plane-wave PAW DFT code. That relaxed the cell's atoms again at its volume, to 0.003 eV/Å, and found its force constants by perturbation theory, at 500 eV and Γ. They were interpolated to 4×4×4 wavevectors, with the long-ranged forces of the Born charges. A mode's diffusivity sums its couplings to the others by the heat flux, and we gave that sum's delta function a Gaussian's standard deviation of 1.3 meV, which is four spacings of the lower half of the modes. The modes have Bose–Einstein statistics, and the structure is frozen at every temperature. Anharmonicity, the long free paths of sound waves, any electrons' heat and a film's interfaces are left out.", "known_error": "It usually reads low, and it failed its check on films. For about 55 bulk oxide glasses at room temperature, it gave a median 0.8 of the measured value, and 0.65 to 1.1 for eight in ten. About a quarter of those were measured as diffusivities, which we multiplied by our own heat capacities. For 19 oxide and nitride films the median was 0.8 too, but that range was 0.5 to 1.6, and it predicted the changes between one laboratory's films no better than assuming none. In–Zn and In–Ga–Zn oxides read 0.45 to 0.75, and no oxide of Hf or Zr could be checked. Other temperatures are nearly unchecked, and the cold values can be much lower still, as Si₃N₄'s was at 100 K.", "at_300_k_w_per_m_k": 0.75, "along_x_y_and_z_at_300_k_w_per_m_k": [0.762, 0.757, 0.731], "by_temperature_w_per_m_k": {"100 K": 0.392, "150 K": 0.534, "200 K": 0.632, "250 K": 0.701, "300 K": 0.75, "400 K": 0.811, "500 K": 0.846, "600 K": 0.867}}, "dielectric_response": {"method": "Perturbation theory in r²SCAN+rVV10 by our DFT code, on a shifted 2×2×2 mesh, with the ions' part from the harmonic modes at Γ. One soft mode can dominate that part in a cell.", "known_error": "These weren't themselves checked against measurements. In 356 oxide cells both constants were a median 2% above those of a method in VASP, whose static constant erred by about 25% against measured oxides. That one was 1.6 to 1.8 times too high for five of nine films with much La or Zr, and only 0.4 to 0.6 of the four highest measured constants, those of Nb₂O₅, SrTa₂O₆, LaLuO₃ and a bismuth borate.", "electronic_dielectric_constant": 3.61, "static_dielectric_constant": 11.6, "mean_born_charges_e": {"Al": 2.84, "In": 3.32, "O": -1.96, "Si": 3.24, "Sn": 3.97}}, "run_times": ["r²SCAN+rVV10 relaxation, perturbation theory with a field and Allen–Feldman sums in our DFT code (97 atoms): 472 s on 16 vCPUs (AMD EPYC)."]}